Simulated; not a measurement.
{"formula": "SrBi2Ta2O9", "space_group": "I4/mmm", "property": "barrier to an ion's migration", "of": {"ion": "O", "charge": -2, "mechanism": "vacancy", "path": "the easiest"}, "method": {"name": "a search for hops in the learned potential PET-MAD, which gave no path to be calculated in r²SCAN", "program": "UPET 0.3.1 and ASE 3.30", "known_error": "For doubly charged ions in crystals without moments we have compared only four barriers with measurements, which plain r²SCAN missed by 0.1 to 0.3 eV, three of them too low."}, "notes": ["Within one search, any second potential only recalculates the energies, with no atom moved, and its figures aren't given here.", "The values leave out spin–orbit coupling.", "The remaining notes are on the crystal's structure and ground state.", "A real form can lie above another if it is made at high pressure or temperature. DFT can also misrank two forms, as r²SCAN puts rutile above anatase, and hcp Co above bcc.", "With spin–orbit coupling a gap in r²SCAN is usually too narrow, so it needn't be nearer the real one than the gap without."], "structure": {"cell": {"a": 3.905, "c": 24.673}, "sites": [["Sr", "2a", 0, 0, 0], ["Bi", "4e", 0, 0, 0.2005], ["Ta", "4e", 0, 0, 0.4138], ["O", "2b", 0, 0, 0.5], ["O", "4d", 0, 0.5, 0.25], ["O", "4e", 0, 0, 0.3377], ["O", "8g", 0, 0.5, 0.0774]], "relaxed_in": "r²SCAN", "starting_structure": "a calculated one from the Materials Project"}, "values": {"barrier_eV": null}, "ground_state": {"method": "r²SCAN", "program": "dft", "energy_above_hull_meV_per_atom": 21, "magnetic_order": "none"}, "notes_on_the_results": {"notes": ["No barrier is given, since the perfect crystal is unstable in the learned potential PET-MAD: relaxed from small random shifts, its atoms end up to 0.4 Å from their sites, and its energy falls by 12 meV per atom, which is too far for the search to follow hops between those sites. That rests on structures that the potential relaxed and DFT didn't.", "The remaining notes are on the crystal's structure and ground state.", "The crystal lies 21 meV per atom above another structure of this formula, a measured one (COD 1525918) in space group Cmc2_1.", "Without spin–orbit coupling, a wide gap in r²SCAN of an oxide of Bi is typically within about 10% of the measured edge of absorption."]}, "run_times": {"this_property": ["The learned potential PET-MAD, relaxations and nudged elastic bands for a vacancy's hops, unfinished (125 atoms): 59 s on 16 vCPUs (AMD EPYC)."]}}